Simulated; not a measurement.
{"formula": "Fr2NaAsBr6", "space_group": "Fm-3m", "property": "refractive index and optical absorption", "method": {"name": "r²SCAN+rVV10 by independent particles, moved to HSE06's gap, without excitons, local fields, phonons or spin–orbit coupling", "program": "dft", "known_error": "In our tests on 54 crystals with direct gaps over 1.2 eV, it missed the refractive index measured below the gap by 3% on average, while Abbe numbers were about a quarter too high, and absorption near the edge was often only half the measured."}, "notes": ["The onsets share the error of HSE06's gap. In our tests on 150 semiconductors to which it gave 1 to 4 eV, HSE06 missed the measured gap by 0.3 eV on average, and was up to about 1 eV too narrow in ionic ones.", "The remaining notes are on the crystal's structure and ground state.", "Nearly all the compounds of Fr from which the hull is built are copies of like elements' compounds, so a missing competing phase is likelier than usual.", "The gap of a halide in r²SCAN+rVV10 is typically 25 to 35% too narrow, by our tests."], "caution": "Some of these results are doubtful; see the notes after them.", "structure": {"cell": {"a": 11.053}, "sites": [["Fr", "8c", 0.25, 0.25, 0.25], ["Na", "4a", 0, 0, 0], ["As", "4b", 0.5, 0.5, 0.5], ["Br", "24e", 0.2605, 0, 0]], "relaxed_in": "r²SCAN+rVV10", "starting_structure": "a guess, made by putting other elements into another crystal's structure, with its cell estimated from like compounds, by learned potentials and a fit to DFT's volumes"}, "values": {"refractive_index_at_long_wavelengths": 2.06, "electronic_permittivity": 4.23, "refractive_index_at_589_nm": 2.17, "abbe_number": 11, "onset_of_direct_absorption_at_1_per_μm_eV": 3.43, "onset_above_band_gap_eV": 0.24, "onset_of_direct_absorption_at_10_per_μm_eV": 3.55, "direct_absorption_at_589_nm_per_μm": 0, "efficiency_of_an_ideal_solar_cell_0.5_μm_thick_by_direct_absorption_percent": 1.4}, "ground_state": {"method": "r²SCAN+rVV10", "program": "dft", "energy_above_hull_meV_per_atom": 20, "magnetic_order": "none"}, "notes_on_the_results": {"notes": ["Every transition is moved up by 0.49 eV, which makes the least direct gap 3.43 eV, as in HSE06. The band gap in HSE06 is 3.19 eV, and without phonons nothing is absorbed between the two.", "The transition across r²SCAN+rVV10's least direct gap, at L, is allowed: its Kane energy 2|p|²/m is 1.95 eV, as a mean over polarisations.", "Up to 10 eV, the mean ε₂, smoothed by 0.1 eV, has peaks of 6.0 at 4.3 eV, 6.1 at 5.3 eV and 4.6 at 9.1 eV.", "Sunlight (AM1.5G) offers 1.1 mA/cm² above the band gap of 3.19 eV, of which a film 500 nm thick on a mirror, with no reflection at its front, absorbs 0.5 by direct transitions. With only the radiative loss of a perfect absorber with that gap, a film's efficiency would be 1.4%.", "Spin–orbit coupling, which is left out, narrows the least direct gap by 0.07 eV, and may move the onsets by as much."]}, "run_times": {"this_property": ["HSE06 single point with band energies (10 atoms, 3×3×3 k-mesh, bands at 3 k-points): 15 s on 16 vCPUs (Intel Xeon).", "r²SCAN+rVV10 single point with independent-particle optics, 2 runs (10 atoms, 4×4×4 k-mesh): 53 s (1 k-point for the optics, 24 empty bands) and 4.5 min (59 empty bands, k·p interpolation between the k-points) on 4 vCPUs (Intel Xeon).", "Together these used 26 vCPU-minutes."]}}